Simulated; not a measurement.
{"material": "MgAg on c-BN(001)", "family": "contacts to nitride semiconductors", "design": {"semiconductor": "c-BN", "face": "(001)", "contact": "MgAg"}, "name": "MgAg on c-BN(001)", "semiconductor": "c-BN", "semiconductor_face": "(001)", "contact": "MgAg", "contact_structure": "relaxed from COD 1509456", "contact_space_group": "Pm-3m", "spin": "none, so any magnetic order is left out", "terminating_element": null, "segregated_element": null, "method": "Periodic cells of alternating semiconductor and contact, each with two interfaces and its own orientation of the contact, which takes the strain. The learned potential PET-MAD chose each cell's endings and arrangement. Our DFT code then relaxed all but the semiconductor's middle in r²SCAN (PAW, 480 eV). A barrier joins r²SCAN's Fermi level to the bulk's HSE06 band edges through the electrostatic potential in that middle, with spin–orbit coupling in the valence edge. It and the interface energy are means of the cell's two interfaces. The interface energy is against the bulk semiconductor and the strained contact, whose strain energy is the learned potential's, at the chemical potentials given, which are in the middle of any range that is left free, and against the pure element for any added atoms. That with no reservoir has each cell at the potentials that favour it least, of those that the two crystals allow. A relaxation has settled once its forces are under 0.12 eV/Å and the next step promises under 0.03 eV, or once they are under 0.35 eV/Å and two steps have gained under 0.03 eV.", "check_against_measurements": {"summary": "This method failed its comparison with measurements on such contacts. Against published electron barriers of 13 contacts on GaN and AlN, it was 1.16 eV off (root mean square), though studies of n-type and p-type layers differ by more than that among themselves. Within one study, the difference between two contacts was 1.00 eV off, which is worse than the 0.42 eV of predicting none. AlGaN₂, BN, most compounds and interface energies are unchecked. That comparison came before the search was made to favour stoichiometric faces, and a rerun of most of its cases was still worse than predicting none. The calculated gaps of GaN and AlN are 3.15 and 5.61 eV, against a measured 3.43 (Liu et al., MRS Proceedings) and 6.02 (Physical Review B 82, 075208, 2010). So these values are this method's, and aren't known to be a real contact's.", "properties": {}}, "notes": ["with one cell, the barrier is that of the arrangement found, and another search could give a different one", "every interface is clean and at 0 K; the search lets the outer 3 to 4 Å of each crystal mix, which for a reactive metal can take up most or all of the contact, as that may be only 11 Å thick", "the search is short and can miss the lowest arrangement, and the barriers have no image lowering or band bending", "the k-mesh is shifted to leave out the zone's centre, so states at a band's very edge aren't sampled; a negative barrier means that the Fermi level lies in the band, and its size is rough", "VASP supplied the band edges' small steps from the k-mesh to the true extrema, and the spin–orbit shift", "in choosing the cells, any more or less N than a stoichiometric face has was priced at whichever end of the semiconductor's range of chemical potentials favours it least"], "electron_barrier_eV": 2.94, "hole_barrier_eV": 2.84, "hse06_band_gap_eV": 5.78, "interface_energy_J_per_m2": 3.66, "interface_energy_with_no_reservoir_J_per_m2": 4.06, "values_are": "means over the cells", "cells_without_a_result": 0, "barrier_standard_error_eV": 0.56, "barrier_standard_error_is": "from the difference between a cell's two interfaces", "chemical_potentials_against_the_elements_eV": {"B": -1.32, "N": -1.32, "Mg": -0.21, "Ag": -0.21}, "cells": [{"contact_face": "(100)", "contact_strains_percent": [-2.1, -2.1], "area_angstrom2": 52.2, "formula": "Ag20B72Mg26N73", "electron_barrier_eV": 2.94, "hole_barrier_eV": 2.84, "interface_energy_J_per_m2": 3.66, "rough_electron_barriers_at_the_semiconductors_upper_and_lower_faces_from_the_field_in_its_middle_eV": [2.37, 3.5], "k_mesh": [4, 4, 1], "largest_force_eV_per_angstrom": 0.237, "relaxation_settled": true, "thickest_mixed_layer_angstrom": 0.7, "contact_atoms": 46, "contact_atoms_over_3.6_angstrom_from_the_semiconductors": 30, "structure_from_the_learned_potential": {"lattice_angstrom": [[5.11, 5.11, 0.0], [-5.11, 5.11, 0.0], [0.961, -0.207, 33.051]], "species": ["Ag", "Ag", "Ag", "Ag", "Ag", "Mg", "Mg", "Mg", "Mg", "Mg", "N", "N", "N", "N", "Mg", "B", "B", "B", "B", "B", "B", "B", "N", "N", "N", "N", "N", "N", "N", "N", "B", "B", "B", "B", "B", "B", "B", "B", "N", "N", "N", "N", "N", "N", "N", "N", "B", "B", "B", "B", "B", "B", "B", "B", "N", "N", "N", "N", "N", "N", "N", "N", "B", "B", "B", "B", "B", "B", "B", "B", "N", "N", "N", "N", "N", "N", "N", "N", "B", "B", "B", "B", "B", "B", "B", "B", "N", "N", "N", "N", "N", "N", "N", "N", "B", "B", "B", "B", "B", "B", "B", "B", "N", "N", "N", "N", "N", "N", "N", "N", "B", "B", "B", "B", "B", "B", "B", "B", "N", "N", "N", "N", "N", "N", "N", "N", "B", "B", "B", "B", "B", "B", "B", "B", "N", "N", "N", "N", "N", "N", "N", "N", "B", "B", "B", "B", "B", "B", "B", "B", "N", "N", "N", "N", "N", "B", "Mg", "Mg", "Mg", "Mg", "Mg", "Ag", "Ag", "Ag", "Ag", "Ag", "Mg", "Mg", "Mg", "Mg", "Mg", "Ag", "Ag", "Ag", "Ag", "Ag", "Mg", "Mg", "Mg", "Mg", "Mg", "Ag", "Ag", "Ag", "Ag", "Ag", "Mg", "Mg", "Mg", "Mg", "Mg"], "cartesian_positions_angstrom": [[2.321, 7.445, -11.582], [1.391, 4.587, -11.518], [0.152, 1.299, -11.56], [-0.957, 8.516, -11.509], [-2.095, 5.399, -11.398], [2.155, 2.496, -9.919], [0.91, 9.198, -9.776], [0.35, 6.452, -9.662], [-0.68, 3.616, -9.683], [3.595, 5.838, -9.358], [-0.672, 5.254, -8.472], [1.212, 7.72, -8.203], [-1.287, 2.425, -8.181], [1.338, 2.48, -8.12], [-2.616, 5.236, -7.818], [-0.029, 2.491, -7.37], [-2.524, 2.568, -7.343], [-0.154, 5.14, -7.196], [0.298, 7.665, -7.117], [2.266, 2.568, -7.044], [4.703, 5.076, -7.076], [2.974, 5.102, -6.945], [-0.003, 3.851, -6.382], [0.015, 6.401, -6.333], [-2.553, 3.765, -6.341], [-0.023, 8.897, -6.339], [2.539, 6.357, -6.314], [0.005, 1.25, -6.331], [2.548, 3.841, -6.301], [-2.536, 6.499, -6.26], [-1.314, 3.832, -5.471], [-3.765, 3.826, -5.442], [-3.832, 6.376, -5.415], [1.227, 3.851, -5.408], [-1.296, 6.412, -5.398], [1.298, 6.375, -5.391], [-1.262, 1.291, -5.386], [-1.266, 8.899, -5.358], [-1.29, 5.11, -4.535], [-3.828, 5.098, -4.527], [1.254, 2.561, -4.514], [-1.279, 2.563, -4.518], [3.839, 5.099, -4.505], [1.282, 7.662, -4.516], [1.266, 5.106, -4.514], [-1.267, 7.654, -4.48], [5.117, 5.105, -3.599], [-0.007, 2.56, -3.607], [-2.559, 2.555, -3.609], [-2.55, 5.112, -3.614], [2.546, 2.555, -3.603], [2.55, 5.11, -3.6], [-0.018, 5.115, -3.611], [0.015, 7.661, -3.599], [0.0, 1.278, -2.71], [0.0, 3.832, -2.71], [-2.555, 3.832, -2.71], [-2.555, 6.387, -2.71], [2.555, 3.832, -2.71], [2.555, 6.387, -2.71], [0.0, 6.387, -2.71], [0.0, 8.942, -2.71], [-3.832, 3.832, -1.807], [1.278, 1.278, -1.807], [3.832, 6.387, -1.807], [-1.278, 3.832, -1.807], [-1.278, 6.387, -1.807], [3.832, 3.832, -1.807], [1.278, 3.832, -1.807], [1.278, 6.387, -1.807], [-3.832, 5.11, -0.903], [1.278, 2.555, -0.903], [-1.278, 2.555, -0.903], [-1.278, 5.11, -0.903], [-1.278, 7.665, -0.903], [3.832, 5.11, -0.903], [1.278, 5.11, -0.903], [1.278, 7.665, -0.903], [-2.555, 2.555, 0.0], [-2.555, 5.11, 0.0], [5.11, 5.11, 0.0], [0.0, 2.555, 0.0], [0.0, 5.11, 0.0], [0.0, 7.665, 0.0], [2.555, 2.555, 0.0], [2.555, 5.11, 0.0], [-2.555, 3.832, 0.903], [-2.555, 6.387, 0.903], [0.0, 1.278, 0.903], [0.0, 3.832, 0.903], [0.0, 6.387, 0.903], [0.0, 8.942, 0.903], [2.555, 3.832, 0.903], [2.555, 6.387, 0.903], [3.832, 6.387, 1.807], [-1.278, 3.832, 1.807], [-3.832, 3.832, 1.807], [1.278, 1.278, 1.807], [1.278, 3.832, 1.807], [1.278, 6.387, 1.807], [-1.278, 6.387, 1.807], [3.832, 3.832, 1.807], [-1.278, 2.555, 2.71], [-1.278, 5.11, 2.71], [-3.832, 5.11, 2.71], [1.278, 2.555, 2.71], [1.278, 5.11, 2.71], [1.278, 7.665, 2.71], [-1.278, 7.665, 2.71], [3.832, 5.11, 2.71], [5.108, 5.091, 3.602], [0.007, 2.56, 3.602], [2.556, 7.675, 3.607], [-2.546, 5.096, 3.603], [2.551, 2.559, 3.602], [2.554, 5.122, 3.599], [-0.003, 5.115, 3.609], [-0.001, 7.67, 3.61], [0.014, 1.256, 4.502], [-2.55, 6.376, 4.509], [2.546, 3.852, 4.5], [-2.542, 3.829, 4.523], [0.003, 3.846, 4.513], [2.55, 6.398, 4.514], [-0.001, 6.4, 4.535], [-0.002, 8.929, 4.526], [-1.271, 1.267, 5.359], [-3.811, 6.311, 5.377], [1.277, 3.855, 5.383], [-1.293, 6.397, 5.41], [-1.261, 3.844, 5.418], [1.28, 6.456, 5.414], [3.81, 3.839, 5.409], [1.292, 8.914, 5.432], [1.29, 2.586, 6.262], [-1.227, 2.527, 6.291], [3.819, 5.117, 6.308], [-3.83, 5.054, 6.314], [-1.268, 5.134, 6.334], [-1.325, 7.682, 6.346], [1.295, 7.676, 6.368], [1.265, 5.104, 6.387], [0.055, 2.297, 7.002], [2.569, 5.402, 7.102], [-0.046, 5.46, 7.133], [-2.609, 7.468, 7.154], [0.017, 10.174, 7.245], [-2.468, 2.534, 7.345], [0.001, 7.724, 7.338], [-2.537, 5.039, 7.333], [0.29, 1.417, 8.112], [-2.244, 3.764, 8.144], [2.656, 6.302, 8.169], [-0.119, 6.42, 8.164], [-0.109, 9.016, 8.208], [-3.217, 6.478, 8.385], [-1.402, 7.556, 9.344], [-0.612, 3.277, 9.396], [4.082, 5.458, 9.441], [-3.506, 4.228, 9.578], [1.242, 6.222, 9.639], [1.552, 1.501, 10.819], [2.256, 4.241, 11.312], [-0.871, 5.253, 11.433], [-2.052, 2.234, 11.527], [0.103, 8.168, 11.6], [1.156, 6.177, 13.144], [0.179, 3.145, 12.951], [4.276, 5.298, 12.96], [-1.976, 7.28, 13.131], [-2.994, 4.352, 13.022], [-1.89, 2.212, 14.692], [2.166, 4.198, 14.773], [1.114, 1.166, 14.821], [0.122, 8.349, 14.719], [-0.914, 5.199, 14.744], [1.152, 6.279, 16.425], [0.114, 3.208, 16.467], [4.196, 5.244, 16.454], [-1.903, 7.284, 16.45], [-2.951, 4.212, 16.459], [-1.922, 2.18, 18.164], [2.142, 4.254, 18.155], [1.159, 1.183, 18.142], [0.122, 8.26, 18.151], [-0.897, 5.239, 18.151], [1.087, 6.272, 19.932], [0.182, 3.262, 19.929], [4.257, 5.239, 19.745], [-1.952, 7.284, 19.836], [-2.966, 4.174, 19.829]]}, "structure_relaxed_in_r2scan": {"lattice_angstrom": [[5.11, 5.11, 0.0], [-5.11, 5.11, 0.0], [0.946, -0.217, 32.921]], "species": ["Ag", "Ag", "Ag", "Ag", "Ag", "Mg", "Mg", "Mg", "Mg", "Mg", "N", "N", "N", "N", "Mg", "B", "B", "B", "B", "B", "B", "B", "N", "N", "N", "N", "N", "N", "N", "N", "B", "B", "B", "B", "B", "B", "B", "B", "N", "N", "N", "N", "N", "N", "N", "N", "B", "B", "B", "B", "B", "B", "B", "B", "N", "N", "N", "N", "N", "N", "N", "N", "B", "B", "B", "B", "B", "B", "B", "B", "N", "N", "N", "N", "N", "N", "N", "N", "B", "B", "B", "B", "B", "B", "B", "B", "N", "N", "N", "N", "N", "N", "N", "N", "B", "B", "B", "B", "B", "B", "B", "B", "N", "N", "N", "N", "N", "N", "N", "N", "B", "B", "B", "B", "B", "B", "B", "B", "N", "N", "N", "N", "N", "N", "N", "N", "B", "B", "B", "B", "B", "B", "B", "B", "N", "N", "N", "N", "N", "N", "N", "N", "B", "B", "B", "B", "B", "B", "B", "B", "N", "N", "N", "N", "N", "B", "Mg", "Mg", "Mg", "Mg", "Mg", "Ag", "Ag", "Ag", "Ag", "Ag", "Mg", "Mg", "Mg", "Mg", "Mg", "Ag", "Ag", "Ag", "Ag", "Ag", "Mg", "Mg", "Mg", "Mg", "Mg", "Ag", "Ag", "Ag", "Ag", "Ag", "Mg", "Mg", "Mg", "Mg", "Mg"], "cartesian_positions_angstrom": [[2.302, 7.478, -11.566], [1.415, 4.63, -11.487], [0.178, 1.318, -11.593], [-0.954, 8.526, -11.531], [-2.084, 5.428, -11.524], [2.122, 2.487, -9.945], [0.836, 9.186, -9.685], [0.359, 6.436, -9.64], [-0.736, 3.673, -9.672], [3.656, 5.866, -9.354], [-0.752, 5.301, -8.445], [1.23, 7.692, -8.188], [-1.277, 2.441, -8.194], [1.366, 2.508, -8.116], [-2.726, 5.246, -7.777], [-0.023, 2.505, -7.367], [-2.506, 2.556, -7.349], [-0.199, 5.146, -7.184], [0.302, 7.666, -7.11], [2.276, 2.587, -7.038], [4.748, 5.08, -7.222], [3.024, 5.111, -6.912], [-0.001, 3.859, -6.376], [0.013, 6.402, -6.326], [-2.557, 3.756, -6.34], [-0.036, 8.905, -6.358], [2.546, 6.353, -6.324], [-0.0, 1.264, -6.346], [2.561, 3.857, -6.311], [-2.538, 6.511, -6.261], [-1.315, 3.831, -5.479], [-3.775, 3.827, -5.458], [-3.84, 6.378, -5.44], [1.231, 3.859, -5.416], [-1.303, 6.422, -5.404], [1.297, 6.369, -5.407], [-1.241, 1.302, -5.41], [-1.244, 8.905, -5.376], [-1.285, 5.116, -4.531], [-3.825, 5.104, -4.531], [1.252, 2.567, -4.515], [-1.274, 2.56, -4.516], [3.849, 5.104, -4.507], [1.278, 7.659, -4.514], [1.271, 5.112, -4.509], [-1.268, 7.67, -4.482], [5.122, 5.107, -3.616], [-0.007, 2.56, -3.616], [-2.552, 2.556, -3.62], [-2.553, 5.109, -3.628], [2.544, 2.557, -3.611], [2.561, 5.107, -3.61], [-0.013, 5.109, -3.619], [0.009, 7.664, -3.604], [0.0, 1.278, -2.71], [0.0, 3.832, -2.71], [-2.555, 3.832, -2.71], [-2.555, 6.387, -2.71], [2.555, 3.832, -2.71], [2.555, 6.387, -2.71], [0.0, 6.387, -2.71], [0.0, 8.942, -2.71], [-3.832, 3.832, -1.807], [1.278, 1.278, -1.807], [3.832, 6.387, -1.807], [-1.278, 3.832, -1.807], [-1.278, 6.387, -1.807], [3.832, 3.832, -1.807], [1.278, 3.832, -1.807], [1.278, 6.387, -1.807], [-3.832, 5.11, -0.903], [1.278, 2.555, -0.903], [-1.278, 2.555, -0.903], [-1.278, 5.11, -0.903], [-1.278, 7.665, -0.903], [3.832, 5.11, -0.903], [1.278, 5.11, -0.903], [1.278, 7.665, -0.903], [-2.555, 2.555, 0.0], [-2.555, 5.11, 0.0], [5.11, 5.11, 0.0], [0.0, 2.555, 0.0], [0.0, 5.11, 0.0], [0.0, 7.665, 0.0], [2.555, 2.555, 0.0], [2.555, 5.11, 0.0], [-2.555, 3.832, 0.903], [-2.555, 6.387, 0.903], [0.0, 1.278, 0.903], [0.0, 3.832, 0.903], [0.0, 6.387, 0.903], [0.0, 8.942, 0.903], [2.555, 3.832, 0.903], [2.555, 6.387, 0.903], [3.832, 6.387, 1.807], [-1.278, 3.832, 1.807], [-3.832, 3.832, 1.807], [1.278, 1.278, 1.807], [1.278, 3.832, 1.807], [1.278, 6.387, 1.807], [-1.278, 6.387, 1.807], [3.832, 3.832, 1.807], [-1.278, 2.555, 2.71], [-1.278, 5.11, 2.71], [-3.832, 5.11, 2.71], [1.278, 2.555, 2.71], [1.278, 5.11, 2.71], [1.278, 7.665, 2.71], [-1.278, 7.665, 2.71], [3.832, 5.11, 2.71], [5.11, 5.09, 3.608], [0.004, 2.556, 3.605], [2.555, 7.672, 3.611], [-2.552, 5.098, 3.611], [2.552, 2.56, 3.608], [2.55, 5.112, 3.606], [0.002, 5.118, 3.611], [-0.002, 7.672, 3.613], [0.007, 1.257, 4.495], [-2.553, 6.381, 4.508], [2.545, 3.847, 4.514], [-2.544, 3.826, 4.523], [0.003, 3.845, 4.51], [2.547, 6.393, 4.516], [0.0, 6.403, 4.523], [-0.004, 8.927, 4.528], [-1.272, 1.269, 5.372], [-3.824, 6.319, 5.382], [1.274, 3.852, 5.403], [-1.285, 6.408, 5.412], [-1.26, 3.835, 5.427], [1.272, 6.454, 5.429], [3.808, 3.827, 5.43], [1.287, 8.92, 5.45], [1.288, 2.582, 6.273], [-1.232, 2.526, 6.291], [3.822, 5.116, 6.314], [-3.826, 5.066, 6.323], [-1.271, 5.131, 6.323], [-1.322, 7.675, 6.349], [1.291, 7.678, 6.37], [1.264, 5.105, 6.385], [0.046, 2.288, 6.994], [2.569, 5.405, 7.112], [-0.053, 5.457, 7.136], [-2.607, 7.438, 7.161], [0.015, 10.165, 7.252], [-2.472, 2.546, 7.354], [-0.007, 7.729, 7.346], [-2.536, 5.05, 7.31], [0.283, 1.436, 8.107], [-2.265, 3.794, 8.138], [2.653, 6.313, 8.166], [-0.133, 6.416, 8.154], [-0.109, 9.017, 8.206], [-3.27, 6.522, 8.414], [-1.428, 7.557, 9.364], [-0.681, 3.282, 9.447], [4.085, 5.453, 9.472], [-3.535, 4.195, 9.607], [1.23, 6.194, 9.648], [1.55, 1.456, 10.89], [2.243, 4.239, 11.361], [-0.826, 5.227, 11.501], [-2.096, 2.261, 11.548], [0.088, 8.13, 11.601], [1.151, 6.193, 13.159], [0.196, 3.102, 12.945], [4.29, 5.302, 12.91], [-1.981, 7.276, 13.134], [-3.021, 4.382, 12.998], [-1.893, 2.238, 14.629], [2.176, 4.204, 14.695], [1.098, 1.167, 14.824], [0.123, 8.367, 14.658], [-0.93, 5.183, 14.695], [1.144, 6.284, 16.388], [0.11, 3.235, 16.428], [4.17, 5.259, 16.398], [-1.903, 7.297, 16.378], [-2.959, 4.199, 16.405], [-1.929, 2.186, 18.141], [2.136, 4.272, 18.111], [1.15, 1.203, 18.045], [0.108, 8.269, 18.048], [-0.923, 5.25, 18.119], [1.079, 6.275, 19.826], [0.178, 3.259, 19.838], [4.252, 5.254, 19.647], [-1.978, 7.33, 19.713], [-3.009, 4.177, 19.712]]}}], "notes_on_the_results": {"notes": ["the search could add or remove atoms at the chemical potentials given, as if from a reservoir, and the interface energy includes what that gained; had the two crystals been their only source, with pure elements left over, the same cells would give 4.06 J/m², or less if those elements reacted in turn"]}, "run_times": ["structure search with the learned potential PET-MAD (191 atoms): 879 s on 16 vCPUs (AMD EPYC).", "r²SCAN relaxation in our DFT code (191 atoms): 373 s on 16 vCPUs (AMD EPYC).", "r²SCAN single point in our DFT code (191 atoms): 758 s on 16 vCPUs (AMD EPYC)."]}